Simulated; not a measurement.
{"formula": "MgMn2O4", "space_group": "I4_1/amd", "property": "pair of antisites", "of": {"defect": "Mg and Mn on each other's sites", "charge": 0}, "method": {"name": "r²SCAN+U (U = 1.7 eV on Mn) supercell, relaxed in a fixed cell", "program": "dft", "known_error": "It wasn't checked against measurement; in our tests larger cells changed it by up to 0.52 eV, and may change it by more where the two atoms aren't neighbours or leave their sites."}, "notes": ["Two nearby atoms of unlike elements, from among Mg and Mn, were exchanged in an antiferromagnetic supercell of 84 atoms that repeats every 10.2 Å, and all atoms were relaxed in the fixed cell.", "Only the neutral defect was calculated, though in a crystal with a gap a charged one may cost less.", "The remaining notes are on the crystal's structure and ground state.", "In our tests on oxides, the gap in r²SCAN with a U missed measured ones by 0.5 eV on average, and was about as often too wide as too narrow.", "r²SCAN+U can choose the wrong magnetic order, or give one to a crystal that really has none."], "caution": "Some of these results are doubtful; see the notes after them.", "structure": {"origin_choice": 2, "cell": {"a": 5.727, "c": 9.332}, "sites": [["Mg", "4a", 0, 0.75, 0.125], ["Mn", "8d", 0, 0, 0.5], ["O", "16h", 0, 0.0243, 0.2538]], "relaxed_in": "r²SCAN+U (U = 1.7 eV on Mn)", "starting_structure": "a measured one from the Crystallography Open Database"}, "values": {"energy_to_exchange_two_nearby_atoms_eV": 0.76}, "ground_state": {"method": "r²SCAN+U", "program": "dft", "energy_above_hull_meV_per_atom": 0, "magnetic_order": "antiferromagnetic"}, "notes_on_the_results": {"notes": ["The cheapest pair is Mg–Mn (3.42 Å), whose exchange takes 0.76 eV.", "The mean distance to the atoms that were nearest to each site goes from 1.98 to 2.04 Å with Mn on Mg's site (4 O) and from 1.93 to 2.03 Å with Mg on Mn's site (4 O).", "The exchanged atoms' moments: Mn +4.0 μB, against +3.3 on its own site. Each is counted in a sphere whose size follows the atom's shortest bond, so part of a change can come from that. The crystal's gap in r²SCAN+U is 1.68 eV, and the swap leaves 1.0 empty states in it, about 1.1 eV above the valence band. Its filled levels lie up to about 0.1 eV above the valence band.", "With a U, electrons can settle in several states. Those beside the swap weren't fully searched, and no start moved an electron between atoms, so a lower state may have been missed.", "A learned potential (PET-OMat) gave DFT its first guesses, and found no other low minimum by pushing the atoms around this pair, leaving aside any in which it goes back. Also relaxed: Mg–Mn (3.78 Å), 0.02 eV higher; Mg–Mn (3.40 Å), 0.04 eV higher.", "The remaining notes are on the crystal's structure and ground state.", "In its magnetic order, a distortion strains the crystal by up to 0.3%, which is averaged out in the structure that is given."]}, "run_times": {"this_property": ["The learned potential PET-OMat, relaxations of a supercell with an antisite pair (84 atoms, 3 defect positions): 48 s on 16 vCPUs (AMD EPYC).", "r²SCAN+U relaxation in a fixed cell, 4 runs (84 atoms, 8 k-points, spin-polarised): from 82 s (5 steps) to 5.0 min (13 steps) on 16 vCPUs (AMD EPYC), summing to 14 min.", "r²SCAN+U single point, 7 runs (spin-polarised): from 12 s (14 atoms, 162 k-points) to 2.4 min (84 atoms, 3×3×3 k-mesh) on 16 vCPUs (AMD EPYC), summing to 9.8 min.", "r²SCAN+U single point (14 atoms, 48 k-points, spin-polarised): 14 s on 4 vCPUs (AMD EPYC).", "Together these used 6.5 vCPU-hours.", "Its runs, timed or not, include those on the perfect crystal."]}}